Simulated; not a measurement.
{"formula": "NbO2", "space_group": "P2_1/c", "property": "point defect", "of": {"defect": "O vacancy", "site": ["O", "4e", 0.1078, 0.0347, 0.7721]}, "method": {"name": "r²SCAN supercell at one k-point, searched from several starting structures in PBEsol, corrected for its size, and set against HSE06's band edges", "program": "VASP 6.6.1, with our DFT code for the band edges and the permittivity, and pydefect 0.10.1 for the correction", "known_error": "Seven anion vacancies' levels were 0.6 eV from measured ones on average; formation energies were 0.5 eV off for Schottky and Frenkel pairs, nearly all in halides, and a like calculation of neutral oxygen vacancies was 0.8 eV off."}, "caution": "Some of these results are doubtful; see the notes after them.", "values": {"stable_charges": null, "transition_levels": null, "formation_energy_with_fermi_level_at_valence_band_top_eV": null, "formation_energy_with_fermi_level_in_mid_gap_eV": null}, "structure": {"cell": {"a": 5.663, "b": 5.284, "c": 9.724, "beta": 93.97}, "sites": [["Nb", "4e", 0.1252, 0.0908, 0.3745], ["Nb", "4e", 0.3751, 0.6614, 0.3697], ["O", "4e", 0.1078, 0.0347, 0.7721], ["O", "4e", 0.1537, 0.694, 0.0101], ["O", "4e", 0.3604, 0.1974, 0.9884], ["O", "4e", 0.4168, 0.5184, 0.7669]], "relaxed_in": "r²SCAN", "starting_structure": "a guess, made by putting other elements into another crystal's structure, and relaxing or resizing it with learned potentials"}, "ground_state": {"method": "r²SCAN", "program": "our DFT code", "energy_above_hull_meV_per_atom": 38, "magnetic_order": "none"}, "notes_on_the_results": {"notes": ["Charges from +2 to −2 were calculated, in a supercell of 96 atoms whose images lie 10.9 Å apart. There, at one mean-value k-point, away from Γ, VASP relaxed twelve defect structures with PBEsol, and then, with r²SCAN, the best at each charge that the defect held. A relaxation stops, often at its first step in the second functional, once it is predicted to gain under 4 meV more in the first or 8 meV in the second, and that gain is counted. One that runs out of steps may have up to 50 meV left. The size correction (after Kumagai and Oba) uses a static permittivity of 20 to 59 by axis, from our DFT code's perturbation theory with r²SCAN. That functional gives this crystal a direct gap of only 0.49 eV, so the permittivity is a rough one, from a coarse k-mesh that avoids the points of high symmetry. Of three sites it is on the one that is lowest at a charge of 0, by 0.44 and 0.63 eV in PBEsol. Its other charges were started only there, and on another site its levels may differ. Of the four sites that O has, only three were calculated.", "The band edges are HSE06's, by our DFT code, 1.0 eV apart. Aligned by the mean electrostatic potential, HSE06's valence-band top lies 0.40 eV below r²SCAN's, and its conduction-band bottom 0.25 eV above r²SCAN's, whose gap is 0.36 eV with the supercell's settings. Unless it is said below, a deep level stays put while those edges move, so its depth changes by that edge's shift.", "The defect's levels aren't settled, since at every charge that was calculated some of the charge was in a band, and not on the defect.", "These further numbers aren't settled. States at a charge of +2, 0, −1 and −2 aren't counted, since some of the charge is in a band. If they are counted, then by r²SCAN's own states, at +2, 0, −1 and −2, (+2/0) lies 0.28 eV below the conduction-band bottom, (0/−1) lies 0.27 eV below the conduction-band bottom and (−1/−2) lies 0.16 eV below the conduction-band bottom. A carrier in a wide orbital is counted from its band edge there, and moves with it from r²SCAN to HSE06. The energy of so spread an electron depends on the cell. At its one k-point, the perfect crystal's lowest empty level lies 0.01 eV above the conduction-band bottom. The formation energy in mid-gap is then 1.35 eV, under the conditions of growth that favour the defect most.", "The remaining notes are on the crystal's structure and ground state.", "The crystal lies 38 meV per atom above another structure of this formula, one from the Materials Project in space group I4_1/a.", "In r²SCAN, a gap as narrow as this crystal's is often half the real one, or less."]}, "run_times": {"this_property": ["Our DFT code, r²SCAN single point (24 atoms, 36 k-points): 13 s on 4 vCPUs (AMD EPYC).", "Our DFT code, HSE06 single point with band energies (24 atoms, 75 k-points, bands at 6 k-points): 4.7 min on 16 vCPUs (AMD EPYC).", "Our DFT code, r²SCAN single point with band energies (24 atoms, 64 k-points, bands at 4 k-points): 25 s on 4 vCPUs (AMD EPYC).", "Our DFT code, r²SCAN DFPT permittivity and Born charges with their ground state (24 atoms, 32 k-points): 3.6 min on 16 vCPUs (AMD EPYC).", "Our DFT code, r²SCAN DFPT Γ-point phonons with their ground state (24 atoms, 32 k-points): 33 min on 16 vCPUs (AMD EPYC).", "pydefect, finite-size charge corrections, 11 runs: 2 s each on 4 vCPUs, summing to 22 s.", "Its runs, timed or not, include those on the perfect crystal, and any on an element, but not those behind its hull of competing phases."]}}